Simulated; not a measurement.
{"material": "amorphous La₇₈Zr₂₂ oxide", "family": "amorphous high-κ oxides", "design": {"base": "La", "second": "Zr", "second_percent": 22, "third": null, "third_percent": 0, "fourth": null, "fourth_percent": 0, "nitrogen": 0}, "nominal_atomic_percent": {"La": 29.89, "O": 61.69, "Zr": 8.43}, "method": "One cell of this glass, which learned potentials quenched from the melt and DFT then relaxed. One cell's values scatter about the glass's. Springs kept the hot anions from pairing. So fast a quench leaves more disorder than a real glass has, and the composition may really crystallise or unmix. VASP then calculated the cells in r²SCAN+rVV10 at one k-point, without spin. A cell counts as relaxed if no force is over 0.15 eV/Å. A learned potential proposes how the ions follow a strain or a field, and directions in which it slides are pinned. That can leave one cell's modulus a fifth too high. The moduli are Voigt's averages, an upper bound. Neighbours are counted within 1.32 times the cation's usual distance to its three nearest anions, and their means are over the cations. The mean bond length averages each kind of bond's median. The formation energy is from the elements' crystals and molecules, whose runs had their own cutoff and k-meshes, with no correction. The electrons' responses are plain r²SCAN's. The spectrum is of independent electrons on a finer mesh, with the empty bands raised by HSE06's shift. Tauc's line is fitted where α is 30,000 to 200,000 per cm, and no gap is given where it ends well below the cells' lowest transitions. The index is at 633 nm, from ε∞ in a finite field, with that spectrum's dispersion.", "check_against_measurements": {"summary": "Against measurements on dense films and bulk glasses of oxides and oxynitrides, this method's mean error, and its root-mean-square error in a change, were: density 1% low and 5% (45 cases); Young's modulus 18% low and 21% (29 cases); index 1% high and 3% (34 cases); dielectric constant κ 3% low and 37% (76 cases); Tauc gap 13% low and 23% (31 cases, and 1 with no value). Over amorphous materials of all sorts, they were 1% high and 2% for 50 bond lengths, and 1% high and 13% for 53 coordination numbers. No formation energy or thermal conductivity was compared.", "properties": {"density": {"bar": "met", "least_change_taken_as_resolved": "12%"}, "Young's modulus": {"bar": "missed, with an error in a change of 21% (23% among films), against a bar of 11% and 64% for predicting no change", "least_change_taken_as_resolved": "26%"}, "refractive index": {"bar": "missed, with an error in a change of 4.1% among films, against a bar of 3.5% and 19% for predicting no change", "least_change_taken_as_resolved": "7%"}, "dielectric constant κ": {"bar": "missed, with an error in a change of 37% (45% among films), against a bar of 15% and 90% for predicting no change", "least_change_taken_as_resolved": "57%"}, "Tauc gap": {"bar": "missed, with an error in a change of 23%, against a bar of 9% and 39% for predicting no change", "least_change_taken_as_resolved": "26%"}, "mean bond length": {"bar": "missed, with an error in a change of 2.7% among films, against a bar of 2% and 22% for predicting no change", "least_change_taken_as_resolved": "4%"}, "mean coordination number": {"bar": "missed, with an error in a change of 13% (15% among films), against a bar of 10% and 69% for predicting no change", "least_change_taken_as_resolved": "17%"}}}, "known_limit": "In the comparison with measurements, five of nine films with much La or Zr had a calculated κ of 1.6 to 1.8 times the measured one, though two of LaLuO₃ had a third too little. So a rise in κ that comes from adding either may not be real.", "atoms_in_the_cell": {"La": 30, "O": 61, "Zr": 8}, "density_g_per_cm3": 6.065, "youngs_modulus_gpa": 85.942, "mean_coordination": 6.579, "mean_bond_length_angstrom": 2.4, "formation_energy_ev_per_atom": -3.703, "static_dielectric_constant": 26.14, "refractive_index": 2.087, "tauc_gap_ev": 5.063, "bulk_modulus_gpa": 94.49, "shear_modulus_gpa": 31.868, "electronic_dielectric_constant": 4.215, "hse06_gap_between_levels_at_gamma_ev": 4.838, "failures": [], "structure_from_the_learned_potential": {"cubic_cell_side_angstrom": 11.76, "positions_angstrom": {"La": [[8.331, 8.201, 6.329], [6.254, 8.222, 9.469], [11.483, 10.39, 8.217], [7.712, 3.487, 5.202], [0.56, 6.298, 9.2], [2.242, 0.232, 6.441], [5.011, 3.532, 1.613], [11.422, 0.067, 0.415], [8.759, 9.924, 2.898], [6.754, 2.315, 10.236], [6.273, 7.092, 1.052], [2.61, 6.317, 3.258], [2.201, 4.272, 6.153], [0.737, 3.896, 0.659], [10.141, 6.082, 2.785], [10.715, 2.464, 8.78], [2.845, 1.328, 10.113], [5.564, 11.059, 7.567], [3.992, 5.079, 9.768], [2.467, 10.194, 3.25], [8.543, 1.831, 1.917], [5.711, 0.725, 3.969], [5.646, 10.732, 0.561], [3.019, 8.293, 6.988], [2.735, 9.345, 10.431], [11.168, 1.324, 4.318], [11.663, 8.216, 5.386], [8.144, 5.287, 8.422], [9.537, 7.972, 10.875], [8.693, 0.026, 6.437]], "O": [[1.807, 4.701, 10.544], [7.628, 10.195, 8.135], [10.123, 5.748, 10.327], [0.812, 3.106, 4.678], [3.42, 3.736, 8.04], [3.634, 11.351, 11.275], [9.347, 0.579, 8.625], [7.191, 11.756, 2.137], [0.548, 6.162, 1.624], [5.326, 4.118, 5.633], [0.808, 1.824, 1.974], [7.327, 10.32, 4.934], [1.078, 8.28, 3.179], [4.685, 5.807, 1.957], [4.036, 1.615, 2.57], [9.696, 4.41, 4.305], [10.321, 8.682, 1.353], [9.023, 0.681, 11.517], [1.812, 11.091, 8.935], [3.388, 2.184, 5.458], [0.68, 8.251, 7.734], [2.576, 4.016, 2.398], [9.568, 7.975, 4.169], [10.171, 6.507, 6.796], [6.739, 8.7, 2.653], [11.59, 0.746, 6.758], [0.518, 7.978, 10.925], [8.854, 1.422, 4.559], [1.608, 0.396, 4.171], [4.735, 10.624, 2.795], [1.698, 9.804, 5.708], [7.479, 5.812, 6.074], [4.354, 9.388, 8.571], [6.459, 0.024, 10.142], [4.541, 2.945, 11.036], [8.369, 7.603, 8.695], [4.082, 1.037, 8.066], [8.608, 6.392, 1.103], [10.27, 0.029, 2.425], [0.549, 5.914, 4.981], [6.419, 1.349, 6.327], [4.438, 10.701, 5.505], [8.82, 3.456, 9.902], [10.099, 3.96, 1.164], [6.683, 2.763, 3.181], [10.086, 9.869, 6.322], [7.058, 5.954, 10.703], [2.809, 7.016, 9.061], [10.31, 10.177, 10.266], [6.266, 3.505, 8.315], [1.378, 10.031, 0.969], [3.442, 6.261, 5.717], [5.812, 8.078, 5.933], [0.452, 1.763, 10.674], [7.29, 3.382, 0.506], [7.651, 9.413, 11.165], [0.32, 4.307, 7.574], [5.541, 6.274, 8.192], [9.433, 3.587, 7.017], [3.826, 8.253, 3.773], [4.861, 8.541, 11.466]], "Zr": [[8.448, 11.122, 10.066], [4.923, 2.655, 7.052], [2.294, 2.222, 3.358], [5.506, 9.251, 4.221], [8.762, 4.731, 11.597], [0.442, 8.237, 1.179], [10.789, 4.85, 6.016], [5.475, 6.057, 6.258]]}}, "structure_relaxed_by_dft": {"cubic_cell_side_angstrom": 11.716, "positions_angstrom": {"La": [[8.304, 8.169, 6.271], [6.235, 8.164, 9.424], [11.496, 10.196, 8.159], [7.675, 3.464, 5.161], [0.645, 6.208, 9.225], [2.198, 0.249, 6.462], [4.983, 3.502, 1.596], [11.381, 0.056, 0.395], [8.732, 9.896, 2.87], [6.83, 2.293, 10.135], [6.254, 7.071, 1.047], [2.587, 6.3, 3.221], [2.241, 4.266, 6.162], [0.738, 3.852, 0.67], [10.151, 6.022, 2.789], [10.663, 2.39, 8.726], [2.882, 1.373, 10.074], [5.593, 11.004, 7.491], [4.078, 5.044, 9.77], [2.44, 10.179, 3.284], [8.523, 1.852, 1.881], [5.731, 0.715, 3.947], [5.6, 10.68, 0.56], [3.045, 8.29, 6.938], [2.743, 9.319, 10.394], [11.075, 1.372, 4.257], [11.618, 8.129, 5.342], [8.181, 5.272, 8.337], [9.529, 7.977, 10.809], [8.74, 0.063, 6.464]], "O": [[1.887, 4.661, 10.575], [7.649, 10.141, 8.142], [10.132, 5.766, 10.308], [0.78, 3.081, 4.794], [3.403, 3.658, 8.069], [3.599, 11.328, 11.229], [8.861, 0.855, 8.659], [7.155, 0.005, 2.097], [0.558, 6.16, 1.572], [5.252, 4.101, 5.603], [0.775, 1.847, 2.028], [7.244, 10.296, 4.941], [1.041, 8.266, 3.165], [4.653, 5.776, 1.917], [3.993, 1.58, 2.565], [9.724, 4.249, 4.222], [10.305, 8.783, 1.288], [9.025, 0.698, 11.486], [1.795, 11.049, 8.866], [3.373, 2.169, 5.431], [0.699, 8.094, 7.679], [2.551, 4.003, 2.487], [9.536, 7.938, 4.1], [10.108, 6.409, 6.659], [6.7, 8.647, 2.673], [11.32, 0.734, 6.868], [0.501, 8.021, 10.833], [8.748, 1.362, 4.513], [1.535, 0.397, 4.206], [4.704, 10.562, 2.802], [1.607, 9.808, 5.771], [7.441, 5.789, 5.956], [4.37, 9.371, 8.529], [6.398, 0.02, 10.184], [4.563, 2.918, 10.994], [8.374, 7.571, 8.634], [4.087, 1.002, 8.009], [8.616, 6.415, 1.104], [10.24, 0.031, 2.417], [0.538, 5.856, 4.874], [6.394, 1.356, 6.281], [4.337, 10.663, 5.502], [8.834, 3.521, 9.857], [10.057, 3.942, 1.156], [6.643, 2.774, 3.144], [10.058, 9.798, 6.27], [7.019, 5.956, 10.664], [2.876, 6.976, 9.054], [10.269, 10.235, 10.153], [6.267, 3.515, 8.254], [1.438, 9.986, 0.971], [3.41, 6.247, 5.717], [5.763, 8.081, 5.965], [0.464, 1.783, 10.664], [7.271, 3.403, 0.477], [7.619, 9.371, 11.152], [0.323, 4.256, 7.569], [5.57, 6.229, 8.14], [9.396, 3.52, 6.933], [3.765, 8.227, 3.851], [4.83, 8.49, 11.42]], "Zr": [[8.37, 11.097, 10.04], [4.915, 2.637, 7.024], [2.296, 2.206, 3.408], [5.472, 9.218, 4.216], [8.738, 4.753, 11.556], [0.445, 8.238, 1.155], [10.798, 4.729, 5.946], [5.46, 6.04, 6.211]]}}, "run_times": ["melt and quench on the learned potential PET-MAD-S 1.6, 3 runs (99 atoms): 3,971 to 5,597 s each on 4 vCPUs (Intel Xeon).", "r²SCAN+rVV10 relaxation in VASP, 6 runs (99 to 102 atoms): 875 to 1,813 s each on 16 vCPUs (AMD EPYC).", "r²SCAN response to a field in VASP, 4 runs (99 to 102 atoms): 2,465 to 5,806 s each on 16 vCPUs (AMD EPYC, Intel Xeon).", "r²SCAN+rVV10 force constants in VASP, 4 runs (99 to 102 atoms): 1,096 to 2,836 s each on 16 vCPUs (AMD EPYC, Intel Xeon).", "r²SCAN+rVV10 elastic constants in VASP, 6 runs (99 to 102 atoms): 1,874 to 5,155 s each on 16 vCPUs (AMD EPYC, Intel Xeon).", "HSE06 levels in VASP, 4 runs (99 to 102 atoms): 515 to 811 s each on 16 vCPUs (AMD EPYC).", "r²SCAN optical spectrum in VASP, 4 runs (99 to 102 atoms): 1,427 to 2,130 s each on 16 vCPUs (AMD EPYC, Intel Xeon).", "melt and quench on the learned potential PET-MAD-S 1.6 (with VASP's single points, to correct its pressure), 3 runs (102 atoms): 8,254 to 13,406 s each on 4 vCPUs (AMD EPYC)."]}